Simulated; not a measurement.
{"formula": "EuPtIn", "space_group": "Pnma", "property": "orbital make-up of the electronic states", "method": {"name": "r²SCAN, with Löwdin's projections of the states", "program": "our DFT code", "known_error": "In our tests on 61 crystals, our DFT code and VASP agreed within 0.05 eV on a centre and 1 point on a share nine times in ten, but another choice of orbitals often changes a share by 10 to 60% of itself, and typically moves a centre by 0.1 eV, or by 0.3 for an early metal's d and 0.7 for a metal's p."}, "notes": ["Our DFT code projects the states on free atoms' orbitals, made orthogonal by Löwdin's method, and our own script averages over energy, so counts and shares are approximate.", "A shell's centre is the mean energy of the middle 80% of its filled states, over all its element's atoms, and its marks are the means around their 10% and 90% points. Its count includes its share of the bonds, so a formally empty shell has one too.", "Energies are from the Fermi level, and states are counted down to −12 eV, or −17 for Eu 5d, In 5s and In 5p. A shell may have gaps between its marks, so its centre is a mean and needn't be a level. Weight in a distant band can pull a mark far out, and the centre too.", "Densities of states are of both spins, and are converged to about 5%, except beside narrow peaks and in dips. Those at the Fermi level are averaged over about 0.1 eV, so beside a steep edge they take in its tail.", "The rest of the states lies in shells that aren't named, such as most elements' outer s, or in no orbital, as between the atoms. Most metals' empty p shells aren't projected on, so their neighbours' counts and shares take in part of that weight.", "The d shell of Eu is wide enough to take in part of the neighbours' states, so its weight in the filled states and at the Fermi level can be too high.", "These states are calculated without spin–orbit coupling, which would split Eu 4f, In 5p and Pt 5d.", "The remaining notes are on the crystal's structure and ground state.", "r²SCAN puts Eu's filled 4f levels too high, which narrows the gap of a compound of divalent Eu or closes it, and its volume can be 5% too small.", "r²SCAN can choose the wrong magnetic order in a metal."], "caution": "The crystal's structure or ground state is in some doubt; see the notes after the results.", "structure": {"cell": {"a": 7.395, "b": 4.48, "c": 8.457}, "sites": [["Eu", "4c", 0.0339, 0.25, 0.1788], ["Pt", "4c", 0.2683, 0.25, 0.878], ["In", "4c", 0.1461, 0.25, 0.5644]], "relaxed_in": "r²SCAN", "starting_structure": "a calculated one from the Materials Project"}, "values": {"filled_shells": {"Eu 5d": {"electrons_per_atom": 1.7, "centre_eV": -2.93, "lower_mark_eV": -6.4, "upper_mark_eV": -0.4}, "Eu 4f": {"electrons_per_atom": 6.8, "centre_eV": -0.35, "lower_mark_eV": -0.5, "upper_mark_eV": -0.2}, "Pt 5d": {"electrons_per_atom": 9.0, "centre_eV": -3.17, "lower_mark_eV": -4.1, "upper_mark_eV": -2.2}, "In 5s": {"electrons_per_atom": 1.1, "centre_eV": -5.84, "lower_mark_eV": -7.9, "upper_mark_eV": -1.6}, "In 5p": {"electrons_per_atom": 2.0, "centre_eV": -2.8, "lower_mark_eV": -5.7, "upper_mark_eV": -0.4}}, "states_at_the_fermi_level_per_eV_per_atom": 0.86, "mean_states_per_eV_per_atom_in_ranges_from_the_fermi_level": {"−1.5 to 0 eV": 1.89, "−0.3 to 0 eV": 2.47, "0 to 0.3 eV": 0.59, "0 to 1.5 eV": 0.54}, "shares_at_the_fermi_level_percent": {"Eu 4f": 40, "In 5p": 23, "Eu 5d": 20, "Pt 5d": 9, "In 5s": 2, "the rest": 6}, "states_at_the_fermi_level_per_eV_per_atom_of_its_element": {"Eu 5d": 0.52, "Eu 4f": 1.01, "Pt 5d": 0.24, "In 5s": 0.055, "In 5p": 0.58}}, "ground_state": {"method": "r²SCAN", "program": "our DFT code", "energy_above_hull_meV_per_atom": 0, "magnetic_order": "antiferromagnetic", "kind_of_order_is_decided_in_this_method": false}, "repeats": [{"of": "the analysis of the shells", "report": ["Our own script projected VASP's r²SCAN states of our DFT code's structure on free atoms' orbitals, made orthogonal by Löwdin's method, so counts and shares are approximate.", "Filled states per atom, of the shells that this analysis covers, with their centre, and in brackets their mean energies around the 10% and the 90% mark: Eu 5d, 1.7 electrons at −2.93 eV (−6.43 to −0.39); Eu 4f, 6.8 electrons at −0.34 eV (−0.51 to −0.21); Pt 5d, 9.0 electrons at −3.18 eV (−4.06 to −2.25); In 5s, 1.1 electrons at −5.85 eV (−7.93 to −1.58); In 5p, 1.9 electrons at −2.81 eV (−5.76 to −0.38).", "Energies are from the Fermi level, and states are counted down to −12 eV, or −17 for Eu 5d, In 5s and In 5p. A shell may have gaps between its marks, and a little weight in a distant band can pull either one far out. The d shell of Eu is wide enough to take in part of its neighbours' states, so its count can be too high."]}, {"of": "the analysis of the Fermi level", "report": ["Our own script projected VASP's r²SCAN states of our DFT code's structure on free atoms' orbitals, made orthogonal by Löwdin's method, so counts and shares are approximate.", "States at the Fermi level, per eV and per atom of each element: Eu 5d 0.526, Eu 4f 1.155, Pt 5d 0.235, In 5s 0.053 and In 5p 0.562. So the states there are 20% Eu 5d, 43% Eu 4f, 9% Pt 5d, 2% In 5s, 21% In 5p and 6% in other orbitals. The d shell of Eu is wide enough to take in part of its neighbours' states, so its share can be too high.", "All the states, of both spins, per eV and atom: 0.894 at the Fermi level. Below it they average 2.893 over 0.3 eV and 1.888 over 1.5 eV, and above it 0.596 and 0.548.", "Within 1.5 eV of the Fermi level, and averaged over about 0.1 eV, that density is highest (8.27) at −0.35 eV, and stays above half of that from −0.47 to −0.23 eV. It is lowest (0.28) at −1.35 eV."]}], "notes_on_the_results": {"notes": ["Within 1.5 eV of the Fermi level the density of states, per eV and atom and averaged over about 0.1 eV, is highest (8.55) at −0.35 eV. It stays above half of that from −0.47 to −0.23 eV. Within 1.5 eV of the Fermi level it is lowest (0.28) at −1.30 eV.", "The remaining notes are on the crystal's structure and ground state.", "The magnetic order is undecided, since the lowest states are too close to rank with confidence.", "Spin–orbit coupling takes the ground state's density of states at the Fermi level from 0.86 to 1.07 per eV per atom. So large a change may come from a sharp peak, and is then unreliable."]}, "run_times": {"this_property": ["Our DFT code, r²SCAN single point with density of states (24 atoms, 100 k-points, 576-point k-mesh for the density of states, spin-polarised): 5.3 min on 16 vCPUs (AMD EPYC)."]}}